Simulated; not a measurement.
{"formula": "Ba6IrTe2I3", "space_group": "C2/m", "property": "band gap", "method": {"name": "HSE06, without phonons or spin–orbit coupling", "program": "dft", "known_error": "In our tests HSE06 and r²SCAN disagreed on which magnets are half-metals, as on Co₂MnSi and Co₂FeSi, and we have no test of one spin's gap against measurement."}, "notes": ["HSE06 exaggerates a metal's splitting of the spins, and can make a half-metal of one that really has no such gap, or no moments.", "The calculation keeps the crystal's symmetry, so it could miss a gap that needs orbitals or charges to order, or atoms to pair.", "Spin–orbit coupling, which is left out, can open a gap in a partly filled 4d or 5d shell.", "An atomic sphere holds only a third to three quarters of a 4d or 5d ion's spin.", "The remaining notes are on the crystal's structure and ground state.", "r²SCAN+rVV10 can give a metal moments that are too large, or that the real one lacks, and can choose the wrong order."], "caution": "The crystal's structure or ground state is in some doubt; see the notes after the results.", "structure": {"cell": {"a": 8.545, "b": 14.608, "c": 8.591, "beta": 109.34}, "sites": [["Ba", "4i", 0.2308, 0, 0.7759], ["Ba", "8j", 0.2174, 0.1469, 0.2097], ["Ir", "2a", 0, 0, 0], ["Te", "4g", 0, 0.3335, 0], ["I", "2d", 0, 0.5, 0.5], ["I", "4h", 0, 0.1815, 0.5]], "relaxed_in": "r²SCAN+rVV10", "starting_structure": "a calculated one from the Alexandria database"}, "values": {"band_gap_eV": 0.0, "sizes_of_the_largest_moments_within_atomic_spheres_μB": {"Ir": 0.16}}, "ground_state": {"method": "r²SCAN+rVV10", "program": "dft", "energy_above_hull_meV_per_atom": 4, "band_gap_eV": 0.0, "band_gap_with_spin_orbit_eV": 0.0, "magnetic_order": "ferromagnetic", "kind_of_order_is_decided_in_this_method": false}, "notes_on_the_results": {"notes": ["The bands touch, cross or nearly do, so any gap is under 0.05 eV.", "The band edges aren't followed once the gap has closed, so how far the bands overlap or have crossed is unknown.", "It is a half-metal in HSE06: the minority spin has a gap of 2.64 eV, with the Fermi level about 2.5 eV above the gap's lower edge.", "In r²SCAN+rVV10 it isn't a half-metal.", "The remaining notes are on the crystal's structure and ground state.", "The magnetic order is undecided, since a rougher run with opposed spins, which are slight within the atomic spheres, ended near or below parallel spins and wasn't followed up.", "Spin–orbit coupling takes the ground state's density of states at the Fermi level from 0.51 to 0.37 per eV per atom."]}, "run_times": {"this_property": ["HSE06 single point with band energies (12 atoms, 36 k-points, bands at 14 k-points, spin-polarised): 52 s on 32 vCPUs (AMD EPYC).", "PBEsol+U single point (12 atoms, 6 k-points, spin-polarised): 21 s on 4 vCPUs (Intel Xeon).", "HSE06 single point (12 atoms, 36 k-points, spin-polarised): 74 s on 32 vCPUs (Intel Xeon).", "Together these used 69 vCPU-minutes."]}}